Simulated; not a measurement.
{"formula": "NaLiPo", "space_group": "P4/nmm", "property": "relaxed structure and formation energy", "method": {"name": "r²SCAN+rVV10", "program": "our DFT code", "known_error": "On compounds with a large volume per atom in our tests, it missed measured formation enthalpies by 0.06 eV per atom and volumes by 1.7% on average."}, "notes": ["A learned potential took the relaxation's first steps, and DFT finished it. No distortion of lower symmetry was looked for, except any that an order of spins or orbitals brings, so the crystal may be unstable against one.", "The values with spin–orbit coupling rest on a further run, with no atom moved. All the others leave it out. In our tests on six compounds, our DFT code and VASP differed by 0.01 eV per atom on average in the coupling's effect on the formation energy.", "The hull is built from a list of measured and predicted phases of these elements, in the same method. Most of those were relaxed by a learned potential and then loosely by DFT, which in a few left the potential's cell as it was.", "Without spin–orbit coupling, which lowers free atoms of Tl, Pb, Bi and Po, the cohesive energy is too high.", "The density takes Po's mass number as 209.", "The formation energy is relative to bcc Na, bcc Li and simple cubic Po.", "Nearly all the compounds of Po from which the hull is built are copies of like elements' compounds, so a missing competing phase is likelier than usual.", "Polonium has no stable isotope, so this crystal is radioactive.", "Without spin–orbit coupling, the gap in r²SCAN+rVV10 of a compound of Pb, Bi or Po can be far wider than the real one, as it is in PbTe and Bi₂Te₃.", "With spin–orbit coupling a gap in r²SCAN+rVV10 is usually too narrow, so it needn't be nearer the real one than the gap without."], "values": {"formation_energy_eV_per_atom": -0.987, "energy_above_hull_meV_per_atom": 0, "cohesive_energy_eV_per_atom": 2.72, "band_gap_eV": 1.88, "gap_is_direct": true, "least_direct_gap_eV": 1.88, "density_g_per_cm3": 4.97, "volume_Å3_per_atom": 26.62, "magnetic_order": "none", "formation_energy_with_spin_orbit_eV_per_atom": -0.912, "band_gap_with_spin_orbit_eV": 1.18, "least_direct_gap_with_spin_orbit_eV": 1.18, "dimensions_of_bonding": 3, "is_polar": false, "nearest_neighbours_Å": {"Li–Po": 2.88, "Na–Po": 3.2}, "neighbours": {"Na": "5 Po (1 at 3.20 and 4 at 3.37 Å), 4 Li at 3.46 Å and 4 Na at 4.02 Å", "Li": "4 Po at 2.88 Å, 4 Li at 3.26 Å and 4 Na at 3.46 Å [distorted cuboctahedron]", "Po": "4 Li at 2.88 Å and 5 Na (1 at 3.20 and 4 at 3.37 Å)"}, "lowest_mixture_of_other_formulas": [{"formula": "Li2Po", "space_group": "Fm-3m", "share_of_atoms": 0.5, "formation_energy_eV_per_atom": -0.981, "structure_is_by_analogy": true}, {"formula": "Na2Po", "space_group": "Fm-3m", "share_of_atoms": 0.5, "formation_energy_eV_per_atom": -0.943, "structure_is_by_analogy": true}], "energy_above_that_mixture_meV_per_atom": -25}, "structure": {"origin_choice": 2, "cell": {"a": 4.615, "c": 7.499}, "sites": [["Na", "2c", 0.25, 0.25, 0.3431], ["Li", "2a", 0.75, 0.25, 0], ["Po", "2c", 0.25, 0.25, 0.7699]], "relaxed_in": "r²SCAN+rVV10", "before_relaxation": {"source": "a guess, made by putting other elements into another crystal's structure, with its cell estimated from like compounds, by learned potentials and a fit to DFT's volumes", "space_group": "P4/nmm", "origin_choice": 2, "cell": {"a": 4.678, "c": 7.522}, "sites": [["Na", "2c", 0.25, 0.25, 0.3434], ["Li", "2a", 0.75, 0.25, 0], ["Po", "2c", 0.25, 0.25, 0.768]]}}, "notes_on_the_results": {"notes": ["Another structure of this formula, one built by analogy with a form of NaLiTe, in space group Pnma, lies 3 meV per atom below the crystal, which counts as a tie, and has nearly the same volume.", "The relaxed crystal is itself among the listed phases, one built by analogy with a form of KLiTe.", "No moments survive from a start with parallel spins.", "The band gap is direct, at Γ. The valence bands are as high at a point near k = (0.12, 0, 0), to within 0.01 eV. Here k is in the reciprocal axes of the conventional cell."]}, "run_times": {"relaxation_and_ground_state": ["The learned potential PET-MAD, first guess at the structure, which DFT may not use (6 atoms): 9 s on 4 vCPUs (Intel Xeon).", "Our DFT code, r²SCAN+rVV10 single point, 3 runs (6 atoms): from 7 s (36 k-points) to 18 s (75 k-points, spin-polarised) on 4 vCPUs (Intel Xeon), summing to 39 s.", "Our DFT code, r²SCAN+rVV10 relaxation (6 atoms, 75 k-points, 7 steps): 59 s on 4 vCPUs (Intel Xeon).", "Our DFT code, r²SCAN+rVV10 single point with band energies, 2 runs (6 atoms, 75 k-points): 11 s (bands at 25 k-points) and 19 s (bands at 63 k-points) on 4 vCPUs (Intel Xeon).", "Our DFT code, r²SCAN+rVV10+SOC single point with band energies (6 atoms, 36 k-points, bands at 12 k-points): 33 s on 4 vCPUs (Intel Xeon).", "Our DFT code, r²SCAN+rVV10+SOC single point with band energies (6 atoms, 36 k-points, with a search for the band edges over many further k-points): 43 s on 16 vCPUs (Intel Xeon).", "Together these used 23 vCPU-minutes."]}}